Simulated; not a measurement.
{"formula": "PbCd(SeO4)2", "space_group": "R-3", "property": "band gap", "method": {"name": "HSE06, without phonons or spin–orbit coupling, but for the values that name the coupling", "program": "dft", "known_error": "In our tests on 56 compounds of Tl, Pb or Bi, HSE06 without spin–orbit coupling missed the measured gap by 0.5 eV on average, and was usually too wide."}, "notes": ["HSE06's band edges were sought on its k-mesh, at points where the ground state's bands lie at or near their edges, and where its own levels pointed to a narrower gap. So a place that symmetry doesn't fix is usually taken from those bands, and is only rough.", "The change that spin–orbit coupling makes to the gap is from HSE06 made self-consistent with it.", "In our tests on 16 gaps under 4 eV, HSE06 with the coupling was 0.2 eV narrower than measured on average, and it can be 1 eV narrower in an ionic crystal.", "Coordinates of k are in the reciprocal axes of the conventional cell."], "values": {"band_gap_eV": 5.07, "gap_type": "indirect", "valence_top_at": "near k = (0.33, 0.03, 0.94)", "conduction_bottom_at": "zone-boundary point k = (0, 0, 1.5)", "least_direct_gap_eV": 5.27, "least_direct_gap_at": "zone-boundary point k = (0, 0, 1.5)", "band_gap_with_spin_orbit_eV": 4.83, "least_direct_gap_with_spin_orbit_eV": 5.02}, "structure": {"cell": {"a": 5.106, "c": 22.024}, "sites": [["Pb", "3a", 0, 0, 0], ["Cd", "3b", 0, 0, 0.5], ["Se", "6c", 0, 0, 0.2513], ["O", "6c", 0, 0, 0.3261], ["O", "18f", 0.014, 0.3704, 0.4378]], "relaxed_in": "r²SCAN", "starting_structure": "a calculated one from the Alexandria database"}, "ground_state": {"method": "r²SCAN", "program": "dft", "energy_above_hull_meV_per_atom": 38, "band_gap_eV": 3.93, "band_gap_with_spin_orbit_eV": 3.73, "magnetic_order": "none"}, "run_times": {"this_property": ["HSE06 single point with band energies, 2 runs (12 atoms): 9 s (32 k-points, bands at 1 k-point) and 12 s (25 k-points, bands at 3 k-points) on 16 vCPUs (Intel Xeon).", "HSE06+SOC single point with band energies (12 atoms, 25 k-points, bands at 3 k-points): 60 s on 16 vCPUs (Intel Xeon).", "Together these used 22 vCPU-minutes."]}}